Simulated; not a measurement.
{"material": "P4/mmm TiAlN₂(001) [rock salt (100)] on P6₃/mmc PdTe(10-10)", "family": "joints between two conductors", "design": {"substrate": "PdTe", "film": "TiAlN2", "fit": 1}, "method": "One abrupt interface between two stoichiometric slabs in vacuum, at 0 K, with the film strained to the substrate. Indices are on the axes of each space group's standard setting. Each crystal was relaxed beforehand in r²SCAN+rVV10 in VASP. The learned potential PET-MAD ranked its faces and endings, and with D3 chose the arrangement, and but for magnetic metals and some other magnets set the film's thinning and inner displacements and each slab's far face, which DFT holds as they are. r²SCAN+rVV10 in our DFT code (PAW, 480 eV, dipole correction) relaxed up to 6 Å on each side of the interface, and the same atoms of each slab alone, for up to three pairs of endings. The values are those of the pair with the highest work of separation less the cost of its two cuts, which is the potential's less what the bare slabs gain in DFT.", "check_against_measurements": {"summary": "The works were compared with published values for 30 pairs. The 6 pairs of solid elements, whose values rest on estimated surface energies, were 0.27 J/m² off (root mean square), but the 24 of a metal on a carbide, nitride or boride, mostly measured as liquid drops and then raised by 28% (the median by which the solid metals' calculated surface energies exceed their liquids' measured surface tensions), were 1.3 J/m² too high on average, and their differences hardly beat predicting none (1.15 against 1.26 J/m²). The work functions of 41 faces, nearly all of elements, were 0.31 eV off, and 0.11 eV too low on average. Works between other compounds, and the distance, are unchecked. About a fifth of the library was added after this comparison: most of its magnets, ordered alloys and semimetals, every crystal of over 24 atoms, and those with Pr, Nd or a noble gas.", "properties": {"work of separation": {"bar": "missed, with an error in a change of 1.18 J/m², against a bar of 0.45 and 1.44 for predicting no change", "least_change_taken_as_resolved": "1.45 J/m²"}, "contact potential": {"bar": "missed, with an error in a change of 0.41 eV, against a bar of 0.30 and 0.82 for predicting no change", "least_change_taken_as_resolved": "0.45 eV"}}}, "warnings": ["Under this face, TiAlN₂'s ordered cell has planes with unlike shares of Al and Ti, where a random alloy's are alike. So its bare levels and the values belong to this ordering and ending, and needn't be the alloy's.", "TiAlN₂ is a small ordered cell, which stands for a crystal whose mixed atoms are usually disordered.", "Nothing tests how far the two crystals would react in time, or whether this interface could be grown. Other faces, endings or oxygen contents can give very different values."], "substrate": {"formula": "PdTe", "space_group": "P6_3/mmc", "lattice_lengths_A": [4.17, 4.17, 5.708], "face": "(10-10)", "cells_in_the_ending": 1, "outer_planes_before_relaxing": "Te, Pd₂ at 1.2 Å, Te at 2.4 Å", "on_the_relaxed_bare_face": "each element's outermost atom lies at a depth of 0.0 Å for Te and 1.2 Å for Pd", "bare_work_function_eV": 4.96}, "film": {"formula": "TiAlN2", "space_group": "P4/mmm", "lattice_lengths_A": [2.923, 2.923, 4.207], "face": "(001)", "cells_in_the_ending": 1, "outer_planes_before_relaxing": "TiN, AlN at 2.1 Å", "on_the_relaxed_bare_face": "each element's outermost atom lies at a depth of 0.0 Å for N, 0.1 Å for Ti and 2.2 Å for Al", "note": "The lattice lengths are the unstrained crystal's, and the bare levels the strained film's.", "bare_work_function_eV": 1.59}, "fit": "6 cells of TiAlN₂(001) on 2 of PdTe(10-10), with [100] along [0001], in 47.6 Å² and 104 atoms; the film is strained by −2.4% and −4.9% in the plane and +3.3% along its normal", "values": {"work_of_separation_J_per_m2": 1.7, "shortest_distance_across_A": 2.45, "contact_potential_eV": -3.37}, "standard_errors": {}, "definitions": {"work_of_separation_J_per_m2": "The energy to part the interface into two relaxed slabs, with the film still strained.", "shortest_distance_across_A": "The shortest distance between an atom of the substrate and one of the film.", "contact_potential_eV": "The film's work function less the substrate's, on the bare faces that join."}, "search": ["the learned potential PET-MAD, with D3's dispersion, relaxed 32 placings of 2 pairs of endings, and has a work of separation of 1.52 J/m² for this one", "PdTe ends, before relaxing and in one cell of its face, in Te, Pd₂ at 1.2 Å, Te at 2.4 Å", "TiAlN₂ ends, before relaxing and in one cell of its face, in TiN, AlN at 2.1 Å", "TiAlN₂'s indices are on its ordered cell's axes, and its (001) is the (100) face of its parent rock salt"], "other_endings": ["in the same DFT with TiAlN₂ ending in AlN, TiN at 2.1 Å, which ranks 0.66 J/m² behind: contact potential −2.67 eV and work of separation 1.06 J/m², with a bare work function of 2.29 eV for TiAlN₂ and Al–Te nearest across (its joined cell's furthest atom, of Al, moved 0.37 Å)"], "bonding": "shortest distance across 2.45 Å (Ti–Pd, the film's atom first); contacts within 1.17 times their covalent radii and 0.7 Å of both atoms' shortest: Ti–Pd 2.1 per nm² at 2.45 Å, Ti–Te 8.4 per nm² at 2.80–2.96 Å", "structure": {"cell_A": [[0.0, 5.708, 0.0], [-8.34, 0.0, 0.0], [0.0, 0.0, 40.32]], "symbols": "Te Pd Pd Te Te Pd Pd Te Te Pd Pd Te Te Pd Pd Te Te Pd Pd Te Te Pd Pd Te Te Pd Pd Te Te Pd Pd Te Al N Ti N Al N Ti N Al N Ti N Al N Ti N Al N Ti N Al N Ti N Al N Ti N Al N Ti N Al N Ti N Al N Ti N Al N Ti N Al N Ti N Al N Ti N Al N Ti N Al N Ti N Al N Ti N Al N Ti N Al N Ti N", "substrate_atoms": 32, "positions_from_the_learned_potential_A": [[-4.16, 1.41, 6.98], [-2.08, 0.01, 8.19], [-2.08, 2.82, 8.18], [-8.34, 4.27, 9.2], [-2.08, 1.42, 10.58], [-4.17, 5.69, 11.71], [-4.17, 2.86, 11.71], [-2.08, 4.28, 12.91], [-4.17, 1.43, 14.11], [-2.14, 5.69, 15.31], [-2.1, 2.83, 15.33], [-0.0, 4.33, 16.36], [-2.15, 1.35, 17.76], [-4.18, 5.71, 19.59], [-4.18, 2.79, 19.01], [-1.93, 4.13, 19.95], [-8.33, 1.41, 6.98], [-6.25, 0.01, 8.19], [-6.25, 2.82, 8.18], [-4.16, 4.27, 9.2], [-6.25, 1.42, 10.58], [-8.34, 5.69, 11.71], [-0.0, 2.86, 11.71], [-6.26, 4.28, 12.91], [-8.34, 1.43, 14.11], [-6.2, 5.69, 15.32], [-6.25, 2.83, 15.33], [-4.17, 4.2, 16.52], [-6.2, 1.35, 17.77], [-0.01, 5.69, 18.84], [-0.01, 2.78, 18.59], [-6.43, 4.13, 19.95], [-0.01, 4.35, 33.25], [-6.97, 0.07, 33.34], [-6.96, 0.07, 31.11], [-0.01, 4.35, 31.11], [-0.01, 4.35, 28.97], [-6.96, 0.07, 28.97], [-6.97, 0.07, 26.82], [-0.01, 4.35, 26.83], [-0.01, 4.35, 24.65], [-6.97, 0.09, 24.69], [-6.96, 0.05, 22.48], [-0.02, 4.34, 22.68], [-5.57, 4.35, 33.25], [-4.19, 0.07, 33.34], [-4.18, 0.07, 31.11], [-5.57, 4.35, 31.11], [-5.57, 4.35, 28.97], [-4.18, 0.07, 28.97], [-4.18, 0.08, 26.82], [-5.58, 4.35, 26.85], [-5.56, 4.38, 24.66], [-4.19, 0.09, 24.78], [-4.19, 0.08, 22.12], [-5.52, 4.38, 22.74], [-2.79, 4.35, 33.25], [-1.41, 0.07, 33.34], [-1.4, 0.07, 31.11], [-2.79, 4.35, 31.11], [-2.79, 4.35, 28.97], [-1.4, 0.07, 28.97], [-1.4, 0.07, 26.82], [-2.79, 4.35, 26.85], [-2.81, 4.38, 24.65], [-1.4, 0.08, 24.69], [-1.41, 0.05, 22.48], [-2.85, 4.38, 22.73], [-0.01, 1.5, 33.25], [-6.97, 2.92, 33.34], [-6.96, 2.92, 31.11], [-0.01, 1.5, 31.11], [-0.01, 1.5, 28.97], [-6.96, 2.92, 28.97], [-6.97, 2.92, 26.81], [-0.01, 1.5, 26.85], [-0.02, 1.5, 24.61], [-6.96, 2.91, 24.68], [-6.96, 2.94, 22.47], [-0.02, 1.5, 22.52], [-5.57, 1.5, 33.25], [-4.19, 2.92, 33.34], [-4.18, 2.92, 31.11], [-5.57, 1.5, 31.11], [-5.57, 1.5, 28.97], [-4.18, 2.92, 28.97], [-4.18, 2.92, 26.82], [-5.58, 1.5, 26.88], [-5.56, 1.47, 24.6], [-4.19, 2.9, 24.7], [-4.19, 2.93, 22.57], [-5.56, 1.48, 22.58], [-2.79, 1.5, 33.25], [-1.41, 2.92, 33.34], [-1.4, 2.92, 31.11], [-2.79, 1.5, 31.11], [-2.79, 1.5, 28.97], [-1.4, 2.92, 28.97], [-1.4, 2.92, 26.81], [-2.79, 1.5, 26.88], [-2.81, 1.47, 24.6], [-1.41, 2.91, 24.68], [-1.41, 2.94, 22.47], [-2.81, 1.48, 22.58]], "relaxed_positions_A": [[-4.16, 1.41, 6.98], [-2.08, 0.01, 8.19], [-2.08, 2.82, 8.18], [-8.34, 4.27, 9.2], [-2.08, 1.42, 10.58], [-4.17, 5.69, 11.71], [-4.17, 2.86, 11.71], [-2.08, 4.28, 12.91], [-4.17, 1.43, 14.11], [-2.15, 5.69, 15.32], [-2.11, 2.83, 15.34], [-0.0, 4.31, 16.32], [-2.14, 1.38, 17.74], [-4.18, 5.68, 19.57], [-4.18, 2.8, 19.0], [-1.93, 4.18, 19.95], [-8.33, 1.41, 6.98], [-6.25, 0.01, 8.19], [-6.25, 2.82, 8.18], [-4.16, 4.27, 9.2], [-6.25, 1.42, 10.58], [-8.34, 5.69, 11.71], [-0.0, 2.86, 11.71], [-6.26, 4.28, 12.91], [-8.34, 1.43, 14.11], [-6.19, 5.69, 15.32], [-6.23, 2.83, 15.34], [-4.17, 4.23, 16.54], [-6.21, 1.38, 17.74], [-0.01, 5.69, 18.76], [-0.01, 2.79, 18.6], [-6.43, 4.18, 19.96], [-0.01, 4.35, 33.32], [-6.97, 0.07, 33.4], [-6.96, 0.07, 31.18], [-0.01, 4.35, 31.18], [-0.01, 4.35, 29.03], [-6.96, 0.07, 29.03], [-6.96, 0.07, 26.84], [-0.01, 4.35, 26.89], [-0.01, 4.34, 24.64], [-6.97, 0.08, 24.7], [-6.95, 0.04, 22.42], [-0.01, 4.34, 22.67], [-5.57, 4.35, 33.32], [-4.19, 0.07, 33.4], [-4.18, 0.07, 31.18], [-5.57, 4.35, 31.18], [-5.57, 4.35, 29.03], [-4.18, 0.07, 29.03], [-4.18, 0.08, 26.87], [-5.58, 4.35, 26.9], [-5.55, 4.37, 24.66], [-4.18, 0.08, 24.82], [-4.18, 0.07, 22.02], [-5.52, 4.39, 22.74], [-2.79, 4.35, 33.32], [-1.41, 0.07, 33.4], [-1.4, 0.07, 31.18], [-2.79, 4.35, 31.18], [-2.79, 4.35, 29.03], [-1.4, 0.07, 29.03], [-1.4, 0.07, 26.84], [-2.79, 4.35, 26.9], [-2.82, 4.37, 24.66], [-1.39, 0.08, 24.7], [-1.42, 0.04, 22.42], [-2.85, 4.39, 22.74], [-0.01, 1.5, 33.32], [-6.97, 2.92, 33.4], [-6.96, 2.92, 31.18], [-0.01, 1.49, 31.18], [-0.01, 1.49, 29.03], [-6.96, 2.92, 29.03], [-6.96, 2.91, 26.83], [-0.01, 1.5, 26.91], [-0.01, 1.5, 24.6], [-6.96, 2.91, 24.7], [-6.95, 2.94, 22.42], [-0.01, 1.5, 22.53], [-5.57, 1.5, 33.32], [-4.19, 2.92, 33.4], [-4.18, 2.92, 31.18], [-5.57, 1.49, 31.18], [-5.57, 1.49, 29.03], [-4.18, 2.92, 29.03], [-4.18, 2.91, 26.84], [-5.58, 1.49, 26.93], [-5.56, 1.46, 24.6], [-4.18, 2.9, 24.72], [-4.18, 2.93, 22.54], [-5.56, 1.47, 22.58], [-2.79, 1.5, 33.32], [-1.41, 2.92, 33.4], [-1.4, 2.92, 31.18], [-2.79, 1.49, 31.18], [-2.79, 1.49, 29.03], [-1.4, 2.92, 29.03], [-1.41, 2.91, 26.83], [-2.79, 1.49, 26.93], [-2.81, 1.46, 24.6], [-1.41, 2.91, 24.7], [-1.42, 2.94, 22.42], [-2.81, 1.47, 22.59]], "largest_force_eV_per_A": 0.033}, "run_times": ["structure search with the learned potential PET-MAD and D3 (104 atoms): 106 s on 16 vCPUs (Intel Xeon).", "r²SCAN+rVV10 relaxation of a slab in our DFT code, 5 runs (32 to 104 atoms): 62 to 340 s each on 16 vCPUs (Intel Xeon).", "r²SCAN+rVV10 single point of a slab in our DFT code, 5 runs (32 to 104 atoms): 55 to 292 s each on 16 vCPUs (Intel Xeon)."]}